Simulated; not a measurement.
{"formula": "SiP", "space_group": "Cmc2_1", "property": "point defect", "of": {"defect": "As on P's site", "site": ["P", "4a", 0, 0.0004, 0.6401]}, "method": {"name": "DD-RSH-CAM supercell at one k-point, with the atoms held where r²SCAN+rVV10 left them after a search in PBEsol, and corrected for its size", "program": "VASP 6.6.1, with our DFT code for the band gap and the permittivities, and pydefect 0.10.1 for the correction"}, "notes": ["An electron that might trap itself beside it wasn't sought. Only the nearest neighbours are listed, so longer bonds may be left out.", "The remaining notes are on the crystal's structure and ground state.", "The gap in r²SCAN+rVV10 is typically 20 to 30% too narrow, by our tests."], "values": {"host_band_gap_eV": 1.97, "stable_charges": [0], "transition_levels": []}, "structure": {"cell": {"a": 3.518, "b": 20.508, "c": 13.829}, "sites": [["Si", "4a", 0, 0.0599, 0], ["Si", "4a", 0, 0.1707, 0.0416], ["Si", "4a", 0, 0.202, 0.6129], ["Si", "4a", 0, 0.205, 0.4438], ["Si", "4a", 0, 0.4326, 0.9288], ["Si", "4a", 0, 0.4356, 0.0981], ["P", "4a", 0, 0.0004, 0.6401], ["P", "4a", 0, 0.1138, 0.3521], ["P", "4a", 0, 0.2311, 0.9018], ["P", "4a", 0, 0.3106, 0.6423], ["P", "4a", 0, 0.3444, 0.1897], ["P", "4a", 0, 0.4589, 0.3993]], "relaxed_in": "r²SCAN+rVV10", "starting_structure": "a measured one from the Crystallography Open Database"}, "ground_state": {"method": "r²SCAN+rVV10", "program": "our DFT code", "energy_above_hull_meV_per_atom": 0, "magnetic_order": "none"}, "notes_on_the_results": {"notes": ["Charges from +2 to −2 were calculated, in a supercell of 72 atoms whose images lie 10.6 Å apart. There, at one mean-value k-point, away from Γ, VASP relaxed 15 defect structures with PBEsol, and then, with r²SCAN+rVV10, the best at each charge that the defect held. A relaxation stops, often at its first step in the second functional, once it is predicted to gain under 4 meV more in the first or 8 meV in the second, and that gain is counted. One that runs out of steps may have up to 50 meV left. The size correction (after Kumagai and Oba) uses a static permittivity of 6.8 to 10.8 by axis. Of three sites it is on the one that is lowest at a charge of 0, by 0.03 and 0.04 eV in PBEsol. Its other charges were started only there, and on another site its levels may differ. Of the six sites that P has, only three were calculated.", "VASP then ran DD-RSH-CAM on one of the defect's structures and on the perfect cell, with the atoms held. Those are the states that were stable in r²SCAN or might become so, and the hybrid hasn't tested any other charge. The valence-band top is the perfect cell's highest level, moved by r²SCAN's step from its k-point to the true top, and the gap of 2.0 eV is DD-RSH-CAM's by our DFT code. DD-RSH-CAM's share of exact exchange falls from 100% at short range to 12% at long range, which is the inverse of the crystal's electronic permittivity, and is half way between at 0.4 Å.", "The defect is neutral at every Fermi level, with no level found in the gap. No positive state was found to be stable in the gap. No negative state was found to be stable in the gap.", "Counting from the valence-band top, the study from r²SCAN+rVV10's energies, in HSE06's gap of 1.9 eV, has no level in the gap.", "At a charge of 0, it has 3 Si at 2.36 to 2.41 Å, where P had 3 Si at 2.27 to 2.30 Å."], "on_the_method": {"known_error": "This sort of defect wasn't checked systematically, but donors' levels deeper than 0.1 eV were 0.4 eV from measured ones on average, and anion vacancies' 0.2 eV."}}, "run_times": {"this_property": ["Our DFT code, r²SCAN DFPT permittivity and Born charges with their ground state (24 atoms, 40 k-points, further k-points of its own for the field's response): 90 s on 16 vCPUs (AMD EPYC).", "Our DFT code, RPA@r²SCAN dielectric matrix at one q-point with its ground state (24 atoms, 3 k-points, 2,081 empty bands, 150 eV screening cutoff): 4.1 min on 16 vCPUs (AMD EPYC).", "Our DFT code, DD-RSH-CAM single point (24 atoms, 40 k-points): 2.1 min on 32 vCPUs (AMD EPYC).", "Our DFT code, DD-RSH-CAM's screened stand-in single point with band energies (24 atoms, 40 k-points, bands at 5 k-points): 3.4 min on 32 vCPUs (AMD EPYC).", "Our DFT code, r²SCAN single point (24 atoms, 20 k-points): 20 s on 4 vCPUs (AMD EPYC).", "Our DFT code, r²SCAN single point (24 atoms, 135 k-points): 18 s on 16 vCPUs (AMD EPYC).", "Our DFT code, r²SCAN single point with band energies, 3 runs (24 atoms, 20 k-points): from 9 s (bands at 15 k-points) to 26 s (bands at 67 k-points) on 16 vCPUs (AMD EPYC), summing to 50 s.", "Our DFT code, HSE06 single point with band energies (24 atoms, 40 k-points, bands at 5 k-points): 3.5 min on 32 vCPUs (AMD EPYC).", "Our DFT code, r²SCAN single point with band energies (24 atoms, 81 k-points, bands at 4 k-points): 11 s on 16 vCPUs (AMD EPYC).", "Our DFT code, r²SCAN DFPT Γ-point phonons, permittivity and Born charges with their ground state (24 atoms, 40 k-points, further k-points of its own for the field's response): 2.0 min on 16 vCPUs (AMD EPYC).", "pydefect, finite-size charge corrections, 11 runs: 2 s each on 4 vCPUs (AMD EPYC), summing to 22 s.", "Its runs, timed or not, include those on the perfect crystal, and the semilocal search for the defect's structures."]}}